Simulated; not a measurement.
{"formula": "Tl2Mn(SeO4)2·6H2O", "space_group": "P2_1/c", "property": "magnetic ground state among collinear orders", "method": {"name": "r²SCAN+U (U = 1.7 eV on Mn)", "program": "dft", "known_error": "On oxides and halides with a U in our tests, it told rightly whether a magnet has a net moment or is an antiferromagnet in 158 of 184, missed measured ordered moments by 0.3 μB on average, and gave an order to 10 of 11 that really have none. Its competing phases and elements may have used any of our builds. Put on one zero, their energies agreed within 0.13 meV per atom in nine of ten, but about one magnetic run in fifty ended in another state."}, "notes": ["The moments are spins alone, and a site's is that within a sphere whose radius is about 0.4 of its atom's shortest bond.", "The values with spin–orbit coupling rest on a further run, with no atom moved and the spins started along c. All the others leave it out.", "In our tests on oxides of divalent Mn or Ni, the gap in r²SCAN with a U was mostly too narrow, by up to 1.8 eV.", "With spin–orbit coupling a gap in r²SCAN+U is usually too narrow, so it needn't be nearer the real one than the gap without."], "caution": "Some of these results are doubtful; see the notes after them.", "values": {"magnetic_order": "ferromagnetic", "kind_of_order_is_decided_in_this_method": false, "net_moment_μB_per_formula_unit": 5.0, "magnetisation_T": 0.16, "site_moments_μB": {"Mn": 4.27}, "with_spin_orbit": {"sizes_of_spin_moments_μB": {"Mn": 4.27}, "net_spin_moment_μB_per_formula_unit": 5.0}, "without_it_on_the_same_k_points": {"sizes_of_spin_moments_μB": {"Mn": 4.27}, "net_spin_moment_μB_per_formula_unit": 5.0}, "list_of_orders": [{"order": "spins opposed in none of the Mn–Mn pairs at 6.34 Å and all at 7.88 Å", "energy_meV_per_magnetic_atom": 0.0}, {"order": "spins opposed in none of the Mn–Mn pairs at 6.34 Å and half at 7.88 Å", "energy_meV_per_magnetic_atom": 0.0}, {"order": "parallel spins", "energy_meV_per_magnetic_atom": 0}, {"order": "spins opposed in all of the Mn–Mn pairs at 6.34 Å and half at 7.88 Å", "energy_meV_per_magnetic_atom": 0.1}]}, "structure": {"cell": {"a": 6.339, "b": 12.655, "c": 9.39, "beta": 104.95}, "sites": [["Tl", "4e", 0.3485, 0.1564, 0.6412], ["Mn", "2a", 0, 0, 0], ["H", "4e", 0.0015, 0.1907, 0.8526], ["H", "4e", 0.0685, 0.6016, 0.7678], ["H", "4e", 0.1041, 0.1234, 0.2546], ["H", "4e", 0.3242, 0.0867, 0.2205], ["H", "4e", 0.3367, 0.6449, 0.5226], ["H", "4e", 0.3458, 0.5613, 0.4009], ["Se", "4e", 0.266, 0.6324, 0.0877], ["O", "4e", 0.0316, 0.6755, 0.1128], ["O", "4e", 0.0302, 0.1171, 0.8299], ["O", "4e", 0.1732, 0.1084, 0.1748], ["O", "4e", 0.2262, 0.5643, 0.9343], ["O", "4e", 0.3037, 0.5708, 0.4935], ["O", "4e", 0.3908, 0.555, 0.2258], ["O", "4e", 0.4285, 0.7337, 0.0835]], "relaxed_in": "r²SCAN+U (U = 1.7 eV on Mn)", "starting_structure": "a calculated one from the Open Quantum Materials Database"}, "ground_state": {"method": "r²SCAN+U", "program": "dft", "energy_above_hull_meV_per_atom": 3}, "notes_on_the_results": {"notes": ["By their coarse meshes of k-points, the list's energies can be several meV off.", "The lowest orders that were compared lie within 1 meV per magnetic atom of each other, so in this method the crystal would order only below about 10 K, if at all, unless other pairs of spins couple more strongly.", "The magnetic order is undecided, since the lowest states are too close to rank with confidence. One of them has opposed spins and no net moment, and the values are for another.", "This is the lowest state found from six collinear starts. The list's distances and energies, per Mn, are from rougher runs with fewer k-points, on the structure relaxed from parallel spins. With the full k-points, and relaxed only where that promised a gain, the best other state lies within 0.1 meV per Mn of it. The list leaves out further states, from +0.1 up.", "The ground state's band edges weren't searched for again with spin–orbit coupling, so its gap with that may be too wide."]}}